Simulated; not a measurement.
{"material": "amorphous In₄₀Sn₂₃Zn₂₃W₁₄ oxide", "nominal_atomic_percent": {"In": 14.76, "O": 63.1, "Sn": 8.49, "W": 5.17, "Zn": 8.49}, "how_its_cells_were_made": "The learned potential PET-MAD-S 1.6 cooled 6 melts of about 99 atoms (starting temperature 3200 to 3800 K) at 70 to 220 K/ps, with its pressure corrected to DFT's, to 45% of their starting temperature, and then to 300 K in a few ps. VASP, in r²SCAN+rVV10 without spin, then relaxed each glass's atoms and volume at 0 K. Springs kept the hot anions from pairing. So fast a quench leaves more disorder than a real glass has, and the composition may really crystallise or unmix.", "cell": "Number 3 of 6. One cell's values scatter about the glass's.", "atoms_in_the_cell": {"In": 14, "O": 62, "Sn": 9, "W": 5, "Zn": 8}, "structure": {"method": "A learned potential's quench, last relaxed in r²SCAN+rVV10 by our DFT code.", "cubic_cell_side_angstrom": 10.898, "positions_angstrom": {"In": [[3.96, 2.04, 6.69], [1.57, 4.42, 0.72], [8.1, 8.02, 3.21], [3.78, 5.22, 8.8], [1.79, 10.16, 6.71], [9.28, 5.77, 0.53], [7.01, 2.38, 5.77], [0.72, 5.71, 3.48], [5.93, 5.71, 5.61], [7.18, 6.05, 8.95], [2.18, 1.01, 3.64], [8.68, 8.85, 10.55], [9.64, 3.67, 8.8], [8.11, 8.65, 7.09]], "O": [[1.18, 6.73, 5.17], [8.13, 2.42, 7.64], [6.75, 9.46, 0.1], [4.65, 6.55, 7.17], [9.51, 6.98, 4.36], [10.4, 1.48, 6.26], [1.97, 8.89, 8.35], [7.61, 1.48, 10.16], [7.65, 6.44, 6.75], [4.76, 9.94, 8.83], [10.66, 1.96, 9.03], [2.27, 9.16, 0.44], [5.11, 3.58, 5.56], [10.39, 9.96, 10.71], [8.88, 7.69, 1.38], [6.62, 2.23, 2.27], [3.68, 8.87, 6.51], [5.35, 3.45, 10.84], [5.12, 0.69, 0.45], [8.13, 10.16, 8.72], [3.05, 3.37, 8.21], [4.2, 7.88, 1.49], [8.14, 4.59, 1.94], [0.12, 1.36, 3.75], [1.31, 9.92, 2.95], [8.06, 4.32, 9.92], [0.04, 4.93, 9.91], [3.93, 5.9, 4.72], [0.73, 7.66, 10.12], [7.65, 4.35, 5.08], [5.14, 4.93, 2.74], [2.43, 2.8, 5.06], [2.25, 1.11, 7.42], [3.07, 5.45, 10.74], [3.75, 8.75, 3.81], [2.08, 2.52, 0.08], [3.12, 0.11, 5.21], [10.21, 4.97, 7.31], [9.06, 6.95, 9.57], [4.3, 7.45, 9.48], [10.31, 4.26, 4.53], [5.56, 0.89, 5.77], [4.13, 2.17, 3.05], [8.68, 10.58, 6.21], [3.41, 0.05, 2.18], [5.42, 1.54, 8.47], [8.48, 1.75, 4.34], [0.24, 10.0, 5.3], [0.04, 10.28, 8.25], [5.89, 10.56, 3.3], [10.8, 5.11, 1.71], [1.71, 7.32, 2.4], [5.85, 4.57, 8.28], [8.99, 9.94, 3.65], [2.01, 6.11, 7.89], [6.56, 6.24, 0.16], [10.06, 7.71, 7.11], [6.09, 8.98, 6.36], [2.05, 0.23, 9.93], [6.42, 7.25, 4.06], [6.61, 8.03, 8.54], [2.2, 4.34, 2.79]], "Sn": [[1.78, 2.08, 9.05], [6.55, 2.96, 9.31], [4.86, 9.98, 5.08], [6.3, 4.53, 1.23], [0.15, 6.51, 8.52], [3.76, 4.01, 3.96], [6.32, 0.05, 9.67], [9.41, 0.69, 7.9], [9.18, 5.55, 5.73]], "W": [[9.74, 0.34, 4.67], [2.58, 8.86, 2.34], [1.02, 9.55, 9.79], [4.84, 8.36, 7.91], [5.34, 1.03, 2.24]], "Zn": [[5.59, 7.92, 0.2], [2.77, 7.3, 10.81], [10.85, 8.14, 5.33], [0.51, 2.89, 5.37], [8.72, 3.55, 3.43], [2.78, 6.63, 6.17], [3.06, 0.87, 0.49], [4.74, 6.92, 3.11]]}}, "density": {"method": "The volume that VASP's r²SCAN+rVV10 gave after the learned potential's quench.", "known_error": "It was 4% from the measured density (root mean square) in 45 oxide glasses and dense films.", "g_per_cm3": 6.56}, "thermal_conductivity": {"method": "Calculated by the harmonic theory of Allen and Feldman, in r²SCAN+rVV10 without spin, by our plane-wave PAW DFT code. That relaxed the cell's atoms again at its volume, to 0.003 eV/Å, and found its force constants by perturbation theory, at 500 eV and Γ. They were interpolated to 4×4×4 wavevectors, with the long-ranged forces of the Born charges. A mode's diffusivity sums its couplings to the others by the heat flux, and we gave that sum's delta function a Gaussian's standard deviation of 1 meV, which is four spacings of the lower half of the modes. The modes have Bose–Einstein statistics, and the structure is frozen at every temperature. Anharmonicity, the long free paths of sound waves, any electrons' heat and a film's interfaces are left out.", "known_error": "It usually reads low, and it failed its check on films. For about 55 bulk oxide glasses at room temperature, it gave a median 0.8 of the measured value, and 0.65 to 1.1 for eight in ten. About a quarter of those were measured as diffusivities, which we multiplied by our own heat capacities. For 19 oxide and nitride films the median was 0.8 too, but that range was 0.5 to 1.6, and it predicted the changes between one laboratory's films no better than assuming none. In–Zn and In–Ga–Zn oxides read 0.45 to 0.75, and no oxide of Hf or Zr could be checked. Other temperatures are nearly unchecked, and the cold values can be much lower still, as Si₃N₄'s was at 100 K.", "at_300_k_w_per_m_k": 0.708, "along_x_y_and_z_at_300_k_w_per_m_k": [0.658, 0.821, 0.645], "by_temperature_w_per_m_k": {"100 K": 0.401, "150 K": 0.521, "200 K": 0.606, "250 K": 0.666, "300 K": 0.708, "400 K": 0.761, "500 K": 0.79, "600 K": 0.807}}, "dielectric_response": {"method": "Perturbation theory in r²SCAN+rVV10 by our DFT code, on a shifted 2×2×2 mesh, with the ions' part from the harmonic modes at Γ. One soft mode can dominate that part in a cell.", "known_error": "These weren't themselves checked against measurements. In 356 oxide cells both constants were a median 2% above those of a method in VASP, whose static constant erred by about 25% against measured oxides. That one was 1.6 to 1.8 times too high for five of nine films with much La or Zr, and only 0.4 to 0.6 of the four highest measured constants, those of Nb₂O₅, SrTa₂O₆, LaLuO₃ and a bismuth borate.", "electronic_dielectric_constant": 4.33, "static_dielectric_constant": 17.3, "mean_born_charges_e": {"In": 3.38, "O": -2.14, "Sn": 4.1, "W": 6.19, "Zn": 2.18}}, "notes_on_the_results": {"remarks": ["1 of the 6 melts showed Bragg peaks at first, and ended amorphous only when cooled again, faster."]}, "run_times": ["r²SCAN+rVV10 relaxation, perturbation theory with a field and Allen–Feldman sums in our DFT code (98 atoms): 677 s on 16 vCPUs (AMD EPYC)."]}